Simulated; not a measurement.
{"formula": "LaYPd2As2", "space_group": "P-3m1", "property": "relaxed structure and formation energy", "method": {"name": "r²SCAN", "program": "dft", "known_error": "On compounds other than oxides and halides in our tests, it missed measured formation enthalpies by 0.06 eV per atom and volumes by 1.6% on average. Its competing phases and elements may have used any of our builds. Put on one zero, their energies agreed within 0.13 meV per atom in nine of ten, but about one magnetic run in fifty ended in another state."}, "notes": ["A learned potential took the relaxation's first steps, and DFT finished it. No distortion of lower symmetry was looked for, except any that an order of spins or orbitals brings, so the crystal may be unstable against one.", "The hull is built from a list of measured and predicted phases of these elements, in the same method. Most of those were relaxed by a learned potential and then loosely by DFT, which in a few left the potential's cell as it was.", "In our tests the cohesive energies of 22 transition metals missed by 0.4 eV per atom on average, and a compound carries its elements' errors in proportion.", "The states at the Fermi level are averaged over about 0.1 eV.", "Our list of phases has no other structure of this formula, so none was compared."], "structure": {"cell": {"a": 4.356, "c": 7.737}, "sites": [["La", "1a", 0, 0, 0], ["Y", "1b", 0, 0, 0.5], ["Pd", "2d", "1/3", "2/3", 0.272], ["As", "2d", "1/3", "2/3", 0.7433]], "relaxed_in": "r²SCAN", "before_relaxation": {"source": "a calculated one from the Alexandria database", "space_group": "P-3m1", "cell": {"a": 4.381, "c": 7.74}, "sites": [["La", "1a", 0, 0, 0], ["Y", "1b", 0, 0, 0.5], ["Pd", "2d", "1/3", "2/3", 0.2721], ["As", "2d", "1/3", "2/3", 0.7451]]}}, "values": {"formation_energy_eV_per_atom": -1.346, "energy_above_hull_meV_per_atom": 7, "cohesive_energy_eV_per_atom": 5.01, "band_gap_eV": 0.0, "states_at_fermi_level_per_eV_per_atom": 0.18, "unenhanced_sommerfeld_coefficient_mJ_per_K2_per_mol_of_atoms": 0.43, "density_g_per_cm3": 7.71, "volume_Å3_per_atom": 21.19, "magnetic_order": "none", "dimensions_of_bonding": 3, "is_polar": false, "nearest_neighbours_Å": {"Pd–As": 2.52, "Y–Pd": 3.07, "La–As": 3.2}, "neighbours": {"La": "6 As at 3.20 Å, 6 Pd at 3.28 Å and 2 Y at 3.87 Å [LaAs₆ octahedron, angles 86 to 94°]", "Y": "6 Pd at 3.07 Å, 6 As at 3.14 Å and 2 La at 3.87 Å [YAs₆ octahedron]", "Pd": "3 As at 2.52 Å, 3 Y at 3.07 Å and 3 La at 3.28 Å [PdAs₃ trigonal plane]", "As": "3 Pd at 2.52 Å, 3 Y at 3.14 Å and 3 La at 3.20 Å"}, "lowest_mixture_of_other_formulas": [{"formula": "LaPdAs", "space_group": "P6_3/mmc", "share_of_atoms": 0.5, "formation_energy_eV_per_atom": -1.398, "structure_is_from": "the Materials Project"}, {"formula": "YPdAs", "space_group": "Pnma", "share_of_atoms": 0.5, "formation_energy_eV_per_atom": -1.308, "structure_is_by_analogy": true}], "energy_above_that_mixture_meV_per_atom": 7}, "notes_on_the_results": {"notes": ["Through its 6 As, La shares faces with 2 Y, edges with 6 La and 6 Pd, and corners with 12 Y and 6 Pd. Through its 6 As, Y shares faces with 2 La, edges with 6 Y and 6 Pd, and corners with 12 La and 6 Pd. Through its 3 As, Pd shares edges with 3 La and 3 Y, and corners with 3 La, 3 Y and 6 Pd (Pd–As–Pd 120°).", "The formation energy is relative to double hcp La, hcp Y (ferromagnetic in r²SCAN, unlike the real metal; the moments lower that metal by about 40 meV per Y atom), fcc Pd (ferromagnetic in r²SCAN, unlike the real metal; the moments lower that metal by about 10 meV per Pd atom) and black As (not its usual form).", "No lower state came from starting with parallel spins.", "It has no gap, as the valence and conduction bands overlap, by at least 0.69 eV."]}, "run_times": {"relaxation_and_ground_state": ["The learned potential PET-MAD, first guess at the structure, which DFT may not use (6 atoms): 14 s on 4 vCPUs (AMD EPYC).", "r²SCAN single point, 5 runs (6 atoms): from 7 s (320 k-points, light settings) to 14 s (972 k-points) on 4 vCPUs, summing to 54 s.", "r²SCAN relaxation (6 atoms, 375 k-points, 5 steps): 16 s on 4 vCPUs (AMD EPYC).", "r²SCAN single point with band energies, 3 runs (6 atoms, 405 k-points): from 11 s (bands at 15 k-points) to 15 s (bands at 202 k-points) on 4 vCPUs, summing to 39 s.", "r²SCAN single point with band energies (6 atoms, 405 k-points, bands at 687 k-points): 11 s on 16 vCPUs (AMD EPYC).", "Together these used 11 vCPU-minutes."]}}